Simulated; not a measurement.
{"subject": "A step of wet etching: the Si–O bond of SiF₃–OPO(OH)₂, attacked in water by HF with H₃O⁺, with 3 further water molecules", "context": "The cluster is a free molecule that stands for one site of phosphosilicate glass, with no lattice to hold it. The etchant is met in acidified HF. Clusters and etchants are crossed systematically, so this needn't be a workable etch, and one step's rate isn't a film's etch rate.", "cluster_smiles": "O=P(O)(O)[O:2][Si:1](F)(F)F", "etchant_smiles": "[FH:3].[OH3+]", "numbered_atoms": "1 is the centre, 2 leaves it, and 3 or an atom like it attacks. Protons on N, O, S and halogens are free to move, so the names are of the starting forms.", "total_charge": 1, "method": {"search": "A learned potential (OrbMol-v2), with a correction for the solvent that we fitted to DFT, searched at random for the complexes, intermediates and saddles, with protons passing directly or by way of the other molecules. It kept only paths on which the named etchant breaks the named bond, though a water may bind the centre too, and which leave the cluster's other bonds whole. So an attack by another of the molecules, on another bond or on a capping group may be faster. Most of that search ran on a quicker network that we taught to copy the potential, which then refined the lowest. All structures are closed shells, so no path by way of radicals, or of the solid's own electrons and holes, was searched.", "structures_and_vibrations": "B3LYP-D4 in PySCF, in a C-PCM continuum of water with SMD's radii (but at least 2 Å for metals), then converged the lowest candidates, followed each saddle downhill to both its ends by relaxations in short steps, and gave the vibrations, by differences of its forces. Its basis is def2-SVP on H to F, and def2-TZVP on heavier atoms without the main groups' f functions, with diffuse functions on N, chalcogens and halogens. Every structure, vibration and energy here is from DFT or beyond. ", "energies": "Final energies are single points by PySCF, in the def2-TZVPD basis with density fitting, in SMD's continuum of water at 25 °C, with SMD18's radii for Br and I and at least 2 Å for each metal. Elements past Kr have def2's scalar-relativistic core potentials, and there is no other relativity, no spin–orbit coupling and no counterpoise correction. The second continuum is C-PCM, with 1.2 times the van der Waals radii (1.32 Å for H, and at least 2.4 Å for metals) and no surface tensions. The values in a vacuum are on the same structures. There most ions with two or more negative charges don't bind their last electrons, which only the basis holds in. CCSD(T) is a composite estimate of its basis limit in a vacuum, with ωB97M-V's solvation energy added: Hartree–Fock in quadruple zeta, MP2's correlation extrapolated from triple and quadruple zeta (both by PySCF), and Psi4's DLPNO-CCSD(T) less its local MP2 in triple zeta, with its normal cut-offs, but for a tight one on pairs and looser ones on triples. The bases are jun-cc-pV(n+d)Z for H, B to F and Al to Cl, cc-pwCVnZ for the d block, and aug-cc-pwCVnZ less its highest diffuse shell for the heavier p block, with core potentials from Cu on. The d block's outer cores and the heavier p block's d shells are correlated, and other cores are frozen. On 14 small reactions of ours, the local approximation was 0.014 eV (0.6% of their mean size) from canonical CCSD(T) on average, and at most 0.04 eV (3%), and bound every complex a little too weakly.", "charges_and_bond_orders": "Charges, Wiberg's bond orders (both in intrinsic atomic orbitals) and frontier levels are ωB97M-V's in SMD. Atoms are numbered by their lines in that point's own structure, and angles are in degrees.", "free_energies": "A free energy adds to each method's energy the zero-point and thermal terms of a rigid rotor and harmonic oscillator, with Grimme's free-rotor entropy for soft modes, at 1 mol/L. Each state is the lowest arrangement that was found for it, with no symmetry number or entropy of conformers, so values are for one bond. Changes of conformer and of hydrogen bonds, the moves of protons away from an intermediate's centre or within the reactants' and products' complexes, and a metal's uptake of water are all taken to be fast.", "barriers_and_rates": "The barrier is the largest rise in free energy along the path, from the separate reactants, their complex, or any intermediate that is reached before that rise's top. B3LYP-D4, with estimated thermal terms, judges which minima off the path are so reached. But where such a minimum seemed deep enough to raise the barrier, and its way in lay within about 30 kJ/mol of that top, ωB97M-V at 25 °C settles it for all methods. Every method's barrier is along the path that is lowest by ωB97M-V, which needn't be its own lowest. Rates are Eyring's, with no tunnelling or recrossing. The continuum is that of pure water at 25 °C at every temperature, which is a rough stand-in for a hot or concentrated bath, and its own entropy is counted in the energy. Bringing molecules together costs a gas's entropy here, so a barrier from the separate reactants probably grows too fast with temperature, by roughly 15 kJ/mol in 100 K, and these rates give no reliable activation energy."}, "known_errors": "These calculations missed their check against measurements, in every method. On 31 measured rates of molecules in water, ωB97M-V's barriers are 13 kJ/mol (17%) off on average, which is over a hundredfold in rate. It orders 49 of 53 clearly different pairs of molecules' rates rightly, but its differences are about as far off as the measured ones are large. Against 19 etch rates of Si, Ge and their compounds, each taken as one site's barrier, it's 27 kJ/mol (30%) off, and orders only 16 of 21 clear pairs rightly, so it doesn't predict selectivities. Its 22 activation energies are 30 kJ/mol (51%) too low on average. No molecule tested an oxidation, fluoride's attack on Si, or any bond of Si or Ge but Si–O, and nothing tested HfO₂, ZrO₂, a low-k film or any III–V compound but AlN. For Si–O bonds, ωB97M-V's barriers are 13 kJ/mol (19%) too high on average for four methylsiloxanes with H₃O⁺ and OH⁻, but 30 (30%) too low against six etch rates of silica. In our own tests, three new searches in place of the one, with an earlier and less thorough way of following them up, moved 102 barriers by 4 kJ/mol (6%) on average, 13 of them by over 10, and by at most 26. Converging and vibrating the structures again in a triple-zeta basis on every atom moved 21 smaller cases' barriers by 1.2 kJ/mol (1.4%) on average, and by at most 4. The forces leave out the grid's response. Adding it, on a finer grid, moved 34 structures' free energies by 0.3 kJ/mol on average (0.4% of a typical barrier), and by at most 3.", "separate_reactants": {"about": "The zero of every level is the cluster alone at 1 mol/L, and the etchant together with its waters at 1 mol/L, each in the continuum. That leaves out the coming together of HF and H₃O⁺ from a dilute bath, whose free energy is +21 kJ/mol by ωB97M-V at 1 mol/L, from three waters round each.", "cluster": {"centre": "Si6", "centre's_charge": 2.18, "centre's_neighbours": [{"atoms": "Si6–O5", "group": "O(P), which leaves", "length_ang": 1.604, "bond_order": 0.73, "charge": -0.98, "hydrogen_bonds_accepted": 0}, {"atoms": "Si6–F7", "group": "F", "length_ang": 1.577, "bond_order": 0.68, "charge": -0.56, "hydrogen_bonds_accepted": 0, "angle_from_the_leaving_atom": 111}, {"atoms": "Si6–F8", "group": "F", "length_ang": 1.576, "bond_order": 0.68, "charge": -0.56, "hydrogen_bonds_accepted": 0, "angle_from_the_leaving_atom": 109}, {"atoms": "Si6–F9", "group": "F", "length_ang": 1.578, "bond_order": 0.68, "charge": -0.56, "hydrogen_bonds_accepted": 0, "angle_from_the_leaving_atom": 112}], "highest_filled_eV": -11.696, "lowest_empty_eV": 0.515, "imaginary_modes_counted_as_real_per_cm": ["30i"]}, "etchant_with_its_waters": {"molecules": "HF + H₃O⁺ + 3 H₂O", "highest_filled_eV": -12.274, "imaginary_modes_counted_as_real_per_cm": ["30i"]}}, "mechanism": "associative: the centre takes a new group, and the bond breaks afterwards", "lowest_path_found": [{"point": "the reactants' complex", "molecules": "SiH₂PO₄F₃ + HF + H₃O⁺ + 3 H₂O", "free_energy_at_25_C_kJ_per_mol": {"ωB97M-V": 5.2, "PBE0-D3(BJ)": 0.5, "r²SCAN-D4": -0.9, "LC-ωPBE-D3(BJ)": 5.9, "ωB97M-V in C-PCM": 9.1}, "energy_without_thermal_terms_by_ωB97M-V_kJ_per_mol": -62.5, "centre": "Si6", "centre's_charge": 2.15, "centre's_neighbours": [{"atoms": "Si6–O5", "group": "O(P), which leaves", "length_ang": 1.603, "bond_order": 0.73, "charge": -0.98, "hydrogen_bonds_accepted": 0}, {"atoms": "Si6–F7", "group": "F", "length_ang": 1.574, "bond_order": 0.68, "charge": -0.56, "hydrogen_bonds_accepted": 0, "angle_from_the_leaving_atom": 110}, {"atoms": "Si6–F8", "group": "F", "length_ang": 1.576, "bond_order": 0.68, "charge": -0.56, "hydrogen_bonds_accepted": 0, "angle_from_the_leaving_atom": 113}, {"atoms": "Si6–F9", "group": "F", "length_ang": 1.582, "bond_order": 0.67, "charge": -0.56, "hydrogen_bonds_accepted": 0, "angle_from_the_leaving_atom": 110}]}, {"point": "saddle 1", "what": "Between the two ends of its descents, Si6–F10 forms and H17 moves from F10 to O14.", "unstable_mode_per_cm": "163i", "that_mode_mostly_changes": ["Si6–F10", "F10–H17", "O14–H17"], "free_energy_at_25_C_kJ_per_mol": {"ωB97M-V": 19.3, "PBE0-D3(BJ)": 18.6, "r²SCAN-D4": 11.7, "LC-ωPBE-D3(BJ)": 22.8, "ωB97M-V in C-PCM": 29.5}, "energy_without_thermal_terms_by_ωB97M-V_kJ_per_mol": -52.7, "centre": "Si6", "centre's_charge": 2.12, "centre's_neighbours": [{"atoms": "Si6–O5", "group": "O(P), which leaves", "length_ang": 1.618, "bond_order": 0.7, "charge": -0.97, "hydrogen_bonds_accepted": 0}, {"atoms": "Si6–F7", "group": "F", "length_ang": 1.601, "bond_order": 0.64, "charge": -0.58, "hydrogen_bonds_accepted": 0, "angle_from_the_leaving_atom": 104}, {"atoms": "Si6–F8", "group": "F", "length_ang": 1.581, "bond_order": 0.67, "charge": -0.56, "hydrogen_bonds_accepted": 0, "angle_from_the_leaving_atom": 117}, {"atoms": "Si6–F9", "group": "F", "length_ang": 1.579, "bond_order": 0.67, "charge": -0.56, "hydrogen_bonds_accepted": 0, "angle_from_the_leaving_atom": 114}, {"atoms": "Si6–F10", "group": "F", "length_ang": 2.412, "bond_order": 0.14, "charge": -0.57, "hydrogen_bonds_accepted": 2, "angle_from_the_leaving_atom": 79}], "other_changing_bonds": [{"atoms": "F10–H17", "length_ang": 1.188, "bond_order": 0.36}, {"atoms": "O14–H17", "length_ang": 1.164, "bond_order": 0.46}]}, {"point": "intermediate 1", "what": "an adduct", "molecules": "SiH₃PO₄F₄ + H₃O⁺ + 3 H₂O", "free_energy_at_25_C_kJ_per_mol": {"ωB97M-V": -32.1, "PBE0-D3(BJ)": -29.9, "r²SCAN-D4": -33.1, "LC-ωPBE-D3(BJ)": -29.7, "ωB97M-V in C-PCM": -17.2}, "energy_without_thermal_terms_by_ωB97M-V_kJ_per_mol": -108.6, "centre": "Si6", "centre's_charge": 2.08, "centre's_neighbours": [{"atoms": "Si6–O5", "group": "O(P), which leaves", "length_ang": 1.686, "bond_order": 0.6, "charge": -0.96, "hydrogen_bonds_accepted": 0}, {"atoms": "Si6–F7", "group": "F", "length_ang": 1.706, "bond_order": 0.49, "charge": -0.59, "hydrogen_bonds_accepted": 1, "angle_from_the_leaving_atom": 88}, {"atoms": "Si6–F8", "group": "F", "length_ang": 1.62, "bond_order": 0.62, "charge": -0.59, "hydrogen_bonds_accepted": 0, "angle_from_the_leaving_atom": 119}, {"atoms": "Si6–F9", "group": "F", "length_ang": 1.617, "bond_order": 0.62, "charge": -0.59, "hydrogen_bonds_accepted": 0, "angle_from_the_leaving_atom": 119}, {"atoms": "Si6–F10", "group": "F", "length_ang": 1.678, "bond_order": 0.53, "charge": -0.61, "hydrogen_bonds_accepted": 1, "angle_from_the_leaving_atom": 92}]}, {"point": "saddle 2", "what": "Between the two ends of its descents, Si6–O12 forms.", "unstable_mode_per_cm": "74i", "that_mode_mostly_changes": ["Si6–O12"], "free_energy_at_25_C_kJ_per_mol": {"ωB97M-V": -21.4, "PBE0-D3(BJ)": -12.4, "r²SCAN-D4": -18.0, "LC-ωPBE-D3(BJ)": -15.1, "ωB97M-V in C-PCM": -8.9}, "energy_without_thermal_terms_by_ωB97M-V_kJ_per_mol": -98.8, "centre": "Si6", "centre's_charge": 2.06, "centre's_neighbours": [{"atoms": "Si6–O5", "group": "O(P), which leaves", "length_ang": 1.774, "bond_order": 0.51, "charge": -0.96, "hydrogen_bonds_accepted": 0}, {"atoms": "Si6–F7", "group": "F", "length_ang": 1.638, "bond_order": 0.56, "charge": -0.57, "hydrogen_bonds_accepted": 1, "angle_from_the_leaving_atom": 92}, {"atoms": "Si6–F8", "group": "F", "length_ang": 1.63, "bond_order": 0.6, "charge": -0.6, "hydrogen_bonds_accepted": 0, "angle_from_the_leaving_atom": 87}, {"atoms": "Si6–F9", "group": "F", "length_ang": 1.656, "bond_order": 0.57, "charge": -0.62, "hydrogen_bonds_accepted": 0, "angle_from_the_leaving_atom": 173}, {"atoms": "Si6–F10", "group": "F", "length_ang": 1.635, "bond_order": 0.59, "charge": -0.6, "hydrogen_bonds_accepted": 0, "angle_from_the_leaving_atom": 89}, {"atoms": "Si6–O12", "group": "OH₂", "length_ang": 2.874, "bond_order": 0.06, "charge": -0.7, "hydrogen_bonds_accepted": 1, "angle_from_the_leaving_atom": 79}]}, {"point": "intermediate 2", "what": "an adduct", "molecules": "SiH₅PO₅F₄ + H₃O⁺ + 2 H₂O", "free_energy_at_25_C_kJ_per_mol": {"ωB97M-V": -39.4, "PBE0-D3(BJ)": -25.1, "r²SCAN-D4": -33.9, "LC-ωPBE-D3(BJ)": -32.7, "ωB97M-V in C-PCM": -22.4}, "energy_without_thermal_terms_by_ωB97M-V_kJ_per_mol": -124.3, "centre": "Si6", "centre's_charge": 2.0, "centre's_neighbours": [{"atoms": "Si6–O5", "group": "O(P), which leaves", "length_ang": 1.792, "bond_order": 0.47, "charge": -0.96, "hydrogen_bonds_accepted": 0}, {"atoms": "Si6–F7", "group": "F", "length_ang": 1.705, "bond_order": 0.48, "charge": -0.59, "hydrogen_bonds_accepted": 1, "angle_from_the_leaving_atom": 86}, {"atoms": "Si6–F8", "group": "F", "length_ang": 1.673, "bond_order": 0.54, "charge": -0.6, "hydrogen_bonds_accepted": 1, "angle_from_the_leaving_atom": 94}, {"atoms": "Si6–F9", "group": "F", "length_ang": 1.66, "bond_order": 0.55, "charge": -0.63, "hydrogen_bonds_accepted": 0, "angle_from_the_leaving_atom": 170}, {"atoms": "Si6–F10", "group": "F", "length_ang": 1.668, "bond_order": 0.54, "charge": -0.63, "hydrogen_bonds_accepted": 0, "angle_from_the_leaving_atom": 90}, {"atoms": "Si6–O12", "group": "OH₂", "length_ang": 1.927, "bond_order": 0.37, "charge": -0.67, "hydrogen_bonds_accepted": 0, "angle_from_the_leaving_atom": 84}]}, {"point": "saddle 3", "what": "Between the two ends of its descents, Si6–O5 breaks.", "unstable_mode_per_cm": "51i", "that_mode_mostly_changes": ["O5–Si6"], "free_energy_at_25_C_kJ_per_mol": {"ωB97M-V": -11.0, "PBE0-D3(BJ)": -3.7, "r²SCAN-D4": -10.3, "LC-ωPBE-D3(BJ)": -6.3, "ωB97M-V in C-PCM": 2.5}, "energy_without_thermal_terms_by_ωB97M-V_kJ_per_mol": -89.9, "centre": "Si6", "centre's_charge": 2.07, "centre's_neighbours": [{"atoms": "Si6–O5", "group": "O(P), which leaves", "length_ang": 3.062, "bond_order": 0.04, "charge": -0.98, "hydrogen_bonds_accepted": 1}, {"atoms": "Si6–F7", "group": "F", "length_ang": 1.631, "bond_order": 0.61, "charge": -0.59, "hydrogen_bonds_accepted": 0, "angle_from_the_leaving_atom": 72}, {"atoms": "Si6–F8", "group": "F", "length_ang": 1.68, "bond_order": 0.52, "charge": -0.6, "hydrogen_bonds_accepted": 1, "angle_from_the_leaving_atom": 79}, {"atoms": "Si6–F9", "group": "F", "length_ang": 1.612, "bond_order": 0.61, "charge": -0.59, "hydrogen_bonds_accepted": 0, "angle_from_the_leaving_atom": 176}, {"atoms": "Si6–F10", "group": "F", "length_ang": 1.65, "bond_order": 0.57, "charge": -0.62, "hydrogen_bonds_accepted": 0, "angle_from_the_leaving_atom": 86}, {"atoms": "Si6–O12", "group": "OH₂", "length_ang": 1.751, "bond_order": 0.53, "charge": -0.7, "hydrogen_bonds_accepted": 0, "angle_from_the_leaving_atom": 73}]}, {"point": "the products' complex", "molecules": "SiH₂OF₄ + H₄PO₄⁺ + 3 H₂O", "free_energy_at_25_C_kJ_per_mol": {"ωB97M-V": -19.7, "PBE0-D3(BJ)": -16.5, "r²SCAN-D4": -20.9, "LC-ωPBE-D3(BJ)": -18.0, "ωB97M-V in C-PCM": -11.0}, "energy_without_thermal_terms_by_ωB97M-V_kJ_per_mol": -89.3, "centre": "Si6", "centre's_charge": 2.09, "centre's_neighbours": [{"atoms": "Si6–O5", "group": "OH(P), which leaves", "length_ang": 3.917, "bond_order": 0, "charge": -0.87, "hydrogen_bonds_accepted": 0}, {"atoms": "Si6–F7", "group": "F", "length_ang": 1.663, "bond_order": 0.55, "charge": -0.63, "hydrogen_bonds_accepted": 0}, {"atoms": "Si6–F8", "group": "F", "length_ang": 1.661, "bond_order": 0.55, "charge": -0.63, "hydrogen_bonds_accepted": 0}, {"atoms": "Si6–F9", "group": "F", "length_ang": 1.633, "bond_order": 0.6, "charge": -0.58, "hydrogen_bonds_accepted": 1}, {"atoms": "Si6–F10", "group": "F", "length_ang": 1.62, "bond_order": 0.62, "charge": -0.59, "hydrogen_bonds_accepted": 0}, {"atoms": "Si6–O12", "group": "OH₂", "length_ang": 1.727, "bond_order": 0.55, "charge": -0.7, "hydrogen_bonds_accepted": 0}]}], "barrier": {"at_25_C_kJ_per_mol": {"ωB97M-V": 28.4, "PBE0-D3(BJ)": 26.2, "r²SCAN-D4": 23.6, "LC-ωPBE-D3(BJ)": 26.4, "ωB97M-V in C-PCM": 29.5}, "range_over_the_methods_kJ_per_mol": 5.9, "that_range_as_percent_of_ωB97M-V's_barrier": 21, "by_ωB97M-V_it_runs": "from intermediate 2 to saddle 3", "its_parts_by_ωB97M-V_kJ_per_mol": {"energy_in_a_vacuum": 53.5, "the_continuum": -19.1, "zero_point_energy": -6.1, "thermal_enthalpy": -1.1, "minus_T_times_entropy": 1.2}, "the_same_rise_by_the_structures'_B3LYP-D4_kJ_per_mol": 22.9}, "rates": [{"celsius": 25, "barrier_by_ωB97M-V_kJ_per_mol": 28.4, "log10_of_the_rate_per_second_with_1_mol_per_L_of_etchant_with_its_parts_together": {"ωB97M-V": 7.8, "PBE0-D3(BJ)": 8.2, "r²SCAN-D4": 8.7, "LC-ωPBE-D3(BJ)": 8.2, "ωB97M-V in C-PCM": 7.6}}, {"celsius": 80, "barrier_by_ωB97M-V_kJ_per_mol": 31.3, "log10_of_the_rate_per_second_with_1_mol_per_L_of_etchant_with_its_parts_together": {"ωB97M-V": 8.2, "PBE0-D3(BJ)": 8.3, "r²SCAN-D4": 9.3, "LC-ωPBE-D3(BJ)": 7.7, "ωB97M-V in C-PCM": 6.7}}], "other_minima": [{"point": "intermediate 3", "what": "an adduct", "molecules": "SiH₃PO₅F₃⁻ + HF + 2 H₃O⁺ + H₂O", "free_energy_at_25_C_kJ_per_mol": {"ωB97M-V": 8.9, "PBE0-D3(BJ)": 9.5, "r²SCAN-D4": 5.7, "LC-ωPBE-D3(BJ)": 7.3, "ωB97M-V in C-PCM": 25.8}, "energy_without_thermal_terms_by_ωB97M-V_kJ_per_mol": -59.9, "centre": "Si6", "centre's_charge": 2.04, "centre's_neighbours": [{"atoms": "Si6–O5", "group": "O(P), which leaves", "length_ang": 1.817, "bond_order": 0.46, "charge": -0.96, "hydrogen_bonds_accepted": 1}, {"atoms": "Si6–F7", "group": "F", "length_ang": 1.669, "bond_order": 0.55, "charge": -0.63, "hydrogen_bonds_accepted": 0, "angle_from_the_leaving_atom": 179}, {"atoms": "Si6–F8", "group": "F", "length_ang": 1.626, "bond_order": 0.6, "charge": -0.59, "hydrogen_bonds_accepted": 0, "angle_from_the_leaving_atom": 89}, {"atoms": "Si6–F9", "group": "F", "length_ang": 1.62, "bond_order": 0.61, "charge": -0.59, "hydrogen_bonds_accepted": 0, "angle_from_the_leaving_atom": 87}, {"atoms": "Si6–O14", "group": "OH", "length_ang": 1.67, "bond_order": 0.68, "charge": -0.84, "hydrogen_bonds_accepted": 1, "angle_from_the_leaving_atom": 89}], "imaginary_modes_counted_as_real_per_cm": ["6i"]}], "ways_into_side_wells": [{"from": "the reactants' complex", "to": "an adduct", "point": "saddle 4", "what": "Between the two ends of its descents, Si6–O12 forms.", "unstable_mode_per_cm": "150i", "that_mode_mostly_changes": ["Si6–O12"], "free_energy_at_25_C_kJ_per_mol": {"ωB97M-V": 22.6, "PBE0-D3(BJ)": 24.2, "r²SCAN-D4": 22.8, "LC-ωPBE-D3(BJ)": 26.1, "ωB97M-V in C-PCM": 33.5}, "energy_without_thermal_terms_by_ωB97M-V_kJ_per_mol": -49.7, "centre": "Si6", "centre's_charge": 2.1, "centre's_neighbours": [{"atoms": "Si6–O5", "group": "O(P), which leaves", "length_ang": 1.616, "bond_order": 0.69, "charge": -0.98, "hydrogen_bonds_accepted": 0}, {"atoms": "Si6–F7", "group": "F", "length_ang": 1.623, "bond_order": 0.6, "charge": -0.58, "hydrogen_bonds_accepted": 1, "angle_from_the_leaving_atom": 101}, {"atoms": "Si6–F8", "group": "F", "length_ang": 1.59, "bond_order": 0.66, "charge": -0.57, "hydrogen_bonds_accepted": 0, "angle_from_the_leaving_atom": 116}, {"atoms": "Si6–F9", "group": "F", "length_ang": 1.591, "bond_order": 0.66, "charge": -0.57, "hydrogen_bonds_accepted": 0, "angle_from_the_leaving_atom": 120}, {"atoms": "Si6–O12", "group": "OH₂", "length_ang": 2.217, "bond_order": 0.24, "charge": -0.67, "hydrogen_bonds_accepted": 1, "angle_from_the_leaving_atom": 81}], "other_imaginary_modes_counted_as_real_per_cm": ["18i"]}, {"from": "an adduct", "to": "intermediate 3", "point": "saddle 5", "what": "Between the two ends of its descents, H20 moves from O14 to O12.", "unstable_mode_per_cm": "456i", "that_mode_mostly_changes": ["O14–H20", "O12–H20"], "free_energy_at_25_C_kJ_per_mol": {"ωB97M-V": 23.5, "PBE0-D3(BJ)": 22.8, "r²SCAN-D4": 19.7, "LC-ωPBE-D3(BJ)": 22.4, "ωB97M-V in C-PCM": 38.0}, "energy_without_thermal_terms_by_ωB97M-V_kJ_per_mol": -45.9, "centre": "Si6", "centre's_charge": 2.05, "centre's_neighbours": [{"atoms": "Si6–O5", "group": "O(P), which leaves", "length_ang": 1.677, "bond_order": 0.61, "charge": -0.97, "hydrogen_bonds_accepted": 0}, {"atoms": "Si6–F7", "group": "F", "length_ang": 1.618, "bond_order": 0.62, "charge": -0.59, "hydrogen_bonds_accepted": 0, "angle_from_the_leaving_atom": 120}, {"atoms": "Si6–F8", "group": "F", "length_ang": 1.617, "bond_order": 0.62, "charge": -0.59, "hydrogen_bonds_accepted": 0, "angle_from_the_leaving_atom": 122}, {"atoms": "Si6–F9", "group": "F", "length_ang": 1.675, "bond_order": 0.55, "charge": -0.61, "hydrogen_bonds_accepted": 1, "angle_from_the_leaving_atom": 92}, {"atoms": "Si6–O14", "group": "OH", "length_ang": 1.8, "bond_order": 0.49, "charge": -0.76, "hydrogen_bonds_accepted": 2, "angle_from_the_leaving_atom": 85}], "other_changing_bonds": [{"atoms": "O12–H20", "length_ang": 1.197, "bond_order": 0.43}, {"atoms": "O14–H20", "length_ang": 1.223, "bond_order": 0.4}]}], "net_reaction": {"about": "That bond's reaction with the neutral reagent, between separate molecules in the continuum with no explicit water, each at 1 mol/L but for water, which is pure. Against eight measured equilibria, ωB97M-V's net reactions are 28 kJ/mol (109%) too favourable for the four in which HF replaces a borate's OH, and 6 (47%) off on average for the rest. Against the NBS tables (Wagman et al., J. Phys. Chem. Ref. Data 11, Suppl. 2, 1982), ωB97M-V in SMD hydrates a lone HF 14 kJ/mol (43%) too weakly, and a water 4 kJ/mol (16%) too strongly, which by itself makes the side with HF too high.", "smiles": "F + O=P(O)(O)O[Si](F)(F)F >> F[Si](F)(F)F + O=P(O)(O)O", "free_energy_at_25_C_kJ_per_mol": {"ωB97M-V": -36.2, "PBE0-D3(BJ)": -34.7, "r²SCAN-D4": -39.6, "LC-ωPBE-D3(BJ)": -32.5, "CCSD(T)": -36.9, "ωB97M-V in C-PCM": -34.5}, "energy_without_thermal_terms_by_ωB97M-V_kJ_per_mol": -29.7}, "other_saddles_or_held_points": {"about": "These are the structures' own B3LYP-D4 energies, with no thermal terms, above the reactants' complex. None is on the paths above.", "list": [{"between": ["the products' complex", "intermediate 1"], "is_a_saddle": false, "energy_kJ_per_mol": 9.5, "changing_bonds_ang": ["O–Si 3.37"]}, {"between": ["the products' complex", "an adduct"], "is_a_saddle": true, "energy_kJ_per_mol": 15.3, "changing_bonds_ang": ["O–Si 2.44"]}, {"between": ["intermediate 3", "intermediate 2"], "is_a_saddle": true, "energy_kJ_per_mol": 25.4, "changing_bonds_ang": ["Si–F 2.58", "F–H 0.99", "O–H 1.49", "O–H 1.56", "O–H 1.03"]}, {"between": ["intermediate 2", "an adduct"], "is_a_saddle": true, "energy_kJ_per_mol": 35.6, "changing_bonds_ang": ["Si–F 2.92", "F–H 1.10", "O–H 1.26"]}]}, "starts_in_the_search": 9935, "series": ["SiF₃ bound to a glass's dopant through O, in which what changes is the group that leaves", "SiF₃–OPO(OH)₂ with each etchant"], "structures_ang": {"the separate cluster": ["O -1.404 -1.510 0.203", "P -0.027 -1.081 0.462", "O 0.473 -1.067 1.950", "O 1.030 -1.966 -0.276", "O 0.243 0.414 -0.043", "Si -0.396 1.572 -0.949", "F -1.647 2.230 -0.248", "F 0.688 2.693 -1.175", "F -0.856 1.026 -2.356", "H -0.075 -0.574 2.588", "H 1.971 -1.737 -0.157"], "the reactants' complex": ["O 1.342 -0.910 1.543", "P 1.980 0.006 0.570", "O 3.537 -0.054 0.727", "O 1.587 1.495 0.612", "O 1.662 -0.456 -0.926", "Si 1.651 -1.703 -1.935", "F 0.874 -1.322 -3.250", "F 1.041 -3.008 -1.297", "F 3.133 -2.057 -2.359", "F -1.348 -1.324 -1.310", "O -1.133 -1.517 1.209", "O -0.869 2.122 0.466", "O -1.426 0.958 -1.884", "O -2.339 0.580 2.175", "H 4.064 0.542 0.164", "H 0.583 1.748 0.574", "H -1.380 -0.257 -1.596", "H -1.224 1.472 -1.052", "H -1.254 -1.470 0.204", "H -0.147 -1.320 1.383", "H -1.429 1.654 1.138", "H -1.035 3.072 0.576", "H -0.719 1.171 -2.516", "H -3.302 0.613 2.046", "H -1.653 -0.742 1.610", "H -2.199 0.705 3.128"], "saddle 1": ["O 1.851 -0.776 1.663", "P 2.049 -0.388 0.246", "O 2.129 1.120 -0.080", "O 3.385 -1.019 -0.274", "O 0.870 -0.937 -0.666", "Si -0.039 -2.245 -0.948", "F 0.970 -3.477 -0.780", "F -1.145 -2.594 0.126", "F -0.499 -2.394 -2.452", "F -1.675 -0.490 -1.197", "O -0.401 -0.645 2.818", "O -1.755 0.684 1.173", "O -0.042 2.461 -0.018", "O -0.828 1.397 -2.313", "H 1.269 1.682 -0.013", "H 3.652 -0.795 -1.185", "H -1.272 0.449 -1.801", "H -0.764 -1.544 2.920", "H -1.849 0.192 0.318", "H 0.527 -0.725 2.373", "H -1.016 -0.116 2.151", "H -2.651 0.920 1.462", "H -0.009 3.390 0.258", "H -0.697 1.998 0.561", "H -1.529 1.875 -2.788", "H -0.531 1.979 -1.554"], "intermediate 1": ["O -2.081 -1.886 -0.233", "P -0.795 -1.085 -0.413", "O -0.462 -1.213 -1.914", "O 0.292 -1.695 0.507", "O -0.940 0.417 -0.086", "Si -1.040 1.568 1.141", "F -0.083 2.600 0.177", "F 0.109 1.603 2.283", "F -2.227 2.666 1.097", "F -1.981 0.563 2.100", "O 1.362 0.304 -2.973", "O -3.113 -1.977 2.022", "O 2.108 1.594 -0.845", "O 2.506 -0.355 0.829", "H 0.255 -0.620 -2.322", "H 1.169 -1.198 0.627", "H 2.084 -0.213 -3.371", "H 3.311 -0.871 0.653", "H -2.539 -1.958 0.726", "H 1.013 0.864 -3.689", "H -4.082 -2.042 1.984", "H -2.919 -1.074 2.340", "H 1.841 1.133 -1.712", "H 1.297 2.059 -0.497", "H 2.587 -0.043 1.747", "H 2.327 0.857 -0.178"], "saddle 2": ["O -1.021 -2.495 0.661", "P -0.191 -1.405 -0.048", "O -0.799 -1.269 -1.470", "O 1.267 -1.926 -0.133", "O -0.191 -0.090 0.719", "Si -1.293 1.105 1.428", "F -0.496 2.337 0.699", "F -0.555 0.821 2.854", "F -2.406 2.061 2.196", "F -2.456 0.589 0.402", "O 0.218 0.605 -3.005", "O -2.413 -1.337 2.448", "O 1.473 1.859 -1.122", "O 3.038 0.000 -0.201", "H -0.402 -0.574 -2.084", "H 1.995 -1.224 -0.171", "H 0.806 0.279 -3.708", "H 3.808 -0.154 -0.775", "H -1.627 -2.139 1.415", "H -0.466 1.132 -3.454", "H -2.206 -1.568 3.368", "H -3.375 -1.438 2.361", "H 0.982 1.409 -1.897", "H 0.797 2.069 -0.432", "H 3.400 0.188 0.682", "H 2.113 1.166 -0.732"], "intermediate 2": ["O -0.233 -2.105 -1.372", "P -0.154 -1.713 0.120", "O 1.279 -1.866 0.693", "O -1.025 -2.827 0.781", "O -0.674 -0.306 0.309", "Si -1.131 0.940 1.512", "F -0.760 2.077 0.297", "F 0.409 1.063 2.155", "F -1.790 2.136 2.456", "F -1.579 -0.258 2.583", "O 0.553 -0.255 -3.024", "O -2.871 0.810 0.694", "O 1.251 1.572 -1.290", "O 2.548 0.396 0.628", "H 1.871 -1.041 0.655", "H -1.054 -2.839 1.756", "H 1.287 -0.532 -3.600", "H 3.499 0.491 0.798", "H 0.069 -1.409 -2.047", "H -0.154 0.043 -3.623", "H -3.084 -0.031 0.252", "H -3.627 1.034 1.267", "H 0.986 0.884 -1.988", "H 0.433 1.801 -0.761", "H 2.071 0.814 1.376", "H 1.878 1.120 -0.628"], "saddle 3": ["O -2.142 0.636 1.072", "P -2.240 -0.005 -0.350", "O -3.631 -0.722 -0.376", "O -2.333 1.147 -1.418", "O -1.151 -0.968 -0.679", "Si 1.362 0.349 -1.830", "F 0.546 -0.327 -3.070", "F 0.288 1.641 -1.860", "F 2.619 1.147 -2.449", "F 2.118 -1.085 -1.525", "O -0.060 2.245 1.269", "O 1.407 0.608 -0.099", "O 2.129 -1.274 1.545", "O -0.022 -2.565 0.853", "H -4.408 -0.202 -0.099", "H -1.455 1.489 -1.708", "H -1.377 1.277 1.208", "H -0.517 -1.893 0.206", "H 1.750 -0.099 0.539", "H -0.218 3.120 0.876", "H 0.858 1.306 0.396", "H 0.199 -3.373 0.354", "H 0.288 2.413 2.161", "H 2.167 -1.019 2.483", "H 0.847 -2.134 1.152", "H 2.977 -1.709 1.350"], "the products' complex": ["O 0.129 2.613 2.756", "P 0.278 1.713 1.490", "O 1.704 1.938 0.938", "O -0.833 2.289 0.587", "O 0.107 0.221 1.772", "Si -0.229 -2.463 -1.061", "F -1.737 -1.935 -1.521", "F 1.323 -2.834 -0.598", "F -0.812 -2.951 0.384", "F -0.196 -3.567 -2.245", "O -1.169 1.213 -1.748", "O 0.322 -0.848 -1.326", "O 2.616 0.156 -0.718", "O -2.077 -0.932 1.937", "H 2.085 1.247 0.297", "H -0.974 1.879 -0.332", "H 0.742 2.436 3.493", "H -0.860 -0.228 1.839", "H -0.298 -0.071 -1.550", "H -2.100 1.010 -1.946", "H 1.262 -0.520 -1.108", "H -2.794 -0.456 1.487", "H -0.859 1.778 -2.477", "H 3.084 0.537 -1.481", "H -1.954 -1.759 1.433", "H 3.241 -0.464 -0.303"], "intermediate 3": ["O -0.710 1.414 -0.772", "P -0.200 1.277 0.636", "O -1.361 1.098 1.681", "O 0.603 2.591 0.956", "O 0.672 0.038 0.862", "Si 2.429 -0.377 1.064", "F 4.033 -0.786 1.277", "F 2.565 0.855 2.117", "F 1.932 -1.808 1.640", "F -3.047 -1.677 -0.155", "O -2.976 0.481 -1.424", "O -0.947 -2.308 0.736", "O 0.947 0.317 -2.419", "O 2.630 -0.146 -0.577", "H -2.072 1.764 1.647", "H 1.079 2.605 1.808", "H -3.033 -0.416 -0.936", "H -2.997 0.309 -2.385", "H -2.059 0.894 -1.187", "H -0.343 -1.539 0.830", "H -2.091 -1.952 0.264", "H -1.050 -2.679 1.629", "H 0.587 -0.510 -2.790", "H 0.209 0.772 -1.878", "H 3.533 -0.288 -0.907", "H 1.670 0.072 -1.717"], "saddle 4": ["O -1.673 1.466 -0.534", "P -0.556 0.632 -1.232", "O 0.678 1.406 -1.552", "O -1.190 0.019 -2.497", "O -0.237 -0.532 -0.216", "Si 0.264 -2.008 0.209", "F -0.856 -2.926 -0.523", "F -0.036 -2.437 1.711", "F 1.550 -2.647 -0.477", "F 0.799 1.046 2.775", "O -2.957 -1.765 -2.201", "O 1.860 -0.819 1.188", "O 2.892 0.803 -0.631", "O -0.891 2.547 1.766", "H 2.509 -1.345 1.689", "H -1.952 -0.678 -2.377", "H 0.124 1.649 2.367", "H -1.636 2.677 2.379", "H -3.760 -1.448 -1.757", "H -2.543 -2.382 -1.572", "H 2.648 0.138 0.086", "H 1.492 -0.155 1.824", "H 1.965 1.081 -1.076", "H 3.435 0.339 -1.296", "H -0.516 3.434 1.618", "H -1.412 1.904 0.331"], "saddle 5": ["O -1.741 1.869 0.373", "P -0.815 1.420 1.443", "O -1.522 0.645 2.616", "O -0.060 2.667 2.035", "O 0.224 0.383 0.947", "Si 1.783 -0.187 1.192", "F 2.052 -1.374 2.258", "F 3.034 0.312 0.298", "F 2.089 0.984 2.350", "F -1.757 -1.920 -2.177", "O -1.021 1.920 -2.029", "O -0.617 -2.738 0.129", "O 0.151 -0.363 -2.382", "O 1.379 -1.389 -0.085", "H -2.256 1.111 3.056", "H 0.739 2.446 2.556", "H -1.324 1.929 -1.028", "H -0.504 1.056 -2.190", "H -0.412 2.669 -2.171", "H 0.375 -2.073 0.051", "H -1.180 -2.522 -0.654", "H -1.125 -2.484 0.920", "H -1.006 -1.288 -2.330", "H 0.729 -0.644 -1.633", "H 2.108 -1.977 -0.351", "H 0.678 -0.451 -3.194"]}, "run_times": ["search by a learned potential (OrbMol-v2) plus a model of solvation (26 atoms): 591 s on 32 vCPUs (Intel Xeon).", "convergence of saddles, with the descents to their ends, by B3LYP-D4 in C-PCM water, in PySCF, 11 runs (26 atoms): 455 to 1,304 s each on 8 vCPUs (AMD EPYC, Intel Xeon).", "relaxation of the lowest candidates by B3LYP-D4 in C-PCM water, in PySCF, 8 runs (26 atoms): 347 to 639 s each on 8 vCPUs (AMD EPYC, Intel Xeon).", "vibrations by B3LYP-D4 in C-PCM water, in PySCF, 13 runs (26 atoms): 412 to 861 s each on 32 vCPUs (AMD EPYC, Intel Xeon).", "def2-TZVPD single points in PySCF, in four functionals in SMD water, and in ωB97M-V also in C-PCM and a vacuum, 16 runs (26 atoms): 480 to 869 s each on 8 vCPUs (AMD EPYC, Intel Xeon).", "search by a learned potential (OrbMol-v2) plus a model of solvation, 3 runs (11 to 15 atoms): 78 to 392 s each on 16 vCPUs (AMD EPYC, Intel Xeon).", "relaxation of the lowest candidates by B3LYP-D4 in C-PCM water, in PySCF, 9 runs (2 to 15 atoms): 12 to 437 s each on 4 vCPUs (AMD EPYC, Intel Xeon).", "vibrations by B3LYP-D4 in C-PCM water, in PySCF (11 atoms): 85 s on 16 vCPUs (AMD EPYC).", "vibrations by B3LYP-D4 in C-PCM water, in PySCF, 4 runs (2 to 15 atoms): 7 to 311 s each on 4 vCPUs (AMD EPYC).", "search by a learned potential (OrbMol-v2) plus a model of solvation, 3 runs (2 to 8 atoms): 11 to 161 s each on 4 vCPUs (AMD EPYC, Intel Xeon).", "def2-TZVPD single points in PySCF, in four functionals in SMD water, and in ωB97M-V also in C-PCM and a vacuum, 5 runs (2 to 15 atoms): 11 to 198 s each on 4 vCPUs (AMD EPYC, Intel Xeon)."]}